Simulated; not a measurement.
{"series": "Ions by the loss of X from Zr(SMe2)X4, in the gas", "what_changes": "the ligand X", "about": "These values are gathered from the members' own records, and the series may have further members that aren't given here. A pair of members is compared in the methods that have both. The methods disagree on it if two put it in opposite orders, each by more than any stated margin, and it's otherwise too close to tell if one is within that margin. Signs are counted likewise. A percentage is null where the mean size is within the margin. Agreement between methods doesn't show that they're right.", "quantities": [{"quantity": "the threshold at 0 K of dissociative attachment, with the electron on what is lost, in eV", "methods_and_checks": ["A threshold is the least energy that an electron has to bring for the parts at rest, with no barrier or resonance calculated, and a negative one means that the step gives out energy. Single points in PySCF, in a triple-zeta basis with diffuse functions (quadruple zeta for CCSD(T)), on ωB97X-D3(BJ) structures, with a shared spin–orbit shift and, unless the value is vertical, zero-point energy. A member may never have been made. Each ion has the lowest form that any start reached. Other isomers weren't searched for, and may lie lower. Thresholds of attachment aren't checked against measurements."], "members": [{"member": "e⁻ + ZrF4(SMe2) → ZrF3(SMe2) + F⁻ (X = F)", "ωB97M-V": 3.4, "PBE0-D3(BJ)": 3.34, "r²SCAN-D4": 3.41, "B2GP-PLYP-D3(BJ)": 3.39}, {"member": "e⁻ + ZrCl4(SMe2) → ZrCl3(SMe2) + Cl⁻ (X = Cl)", "ωB97M-V": 1.11, "PBE0-D3(BJ)": 1.14, "r²SCAN-D4": 1.18, "B2GP-PLYP-D3(BJ)": 1.3}, {"member": "e⁻ + Zr(OMe)4(SMe2) → Zr(OMe)3(SMe2) + OCH3⁻ (X = OMe, methoxo)", "ωB97M-V": 3.35, "PBE0-D3(BJ)": 3.23, "r²SCAN-D4": 3.19, "B2GP-PLYP-D3(BJ)": 3.41}], "agreement": {"margin": 0.05, "all methods": {"on_each_member's_sign": {"agree": 3, "disagree": 0}, "on_each_pair's_order": {"agree": 2, "disagree": 0, "too_close_to_tell": 1}}, "PBE0-D3(BJ) against ωB97M-V": {"on_each_member's_sign": {"agree": 3, "disagree": 0}, "on_each_pair's_order": {"agree": 2, "disagree": 0, "too_close_to_tell": 1}, "mean_difference": -0.05, "mean_absolute_difference_as_percent_of_the_mean_size": 2.7, "mean_absolute_difference_in_changes_between_members_as_percent_of_their_mean_size": 6.6}, "r²SCAN-D4 against ωB97M-V": {"on_each_member's_sign": {"agree": 3, "disagree": 0}, "on_each_pair's_order": {"agree": 2, "disagree": 0, "too_close_to_tell": 1}, "mean_difference": -0.0267, "mean_absolute_difference_as_percent_of_the_mean_size": 3.1, "mean_absolute_difference_in_changes_between_members_as_percent_of_their_mean_size": 10.0}, "B2GP-PLYP-D3(BJ) against ωB97M-V": {"on_each_member's_sign": {"agree": 3, "disagree": 0}, "on_each_pair's_order": {"agree": 2, "disagree": 0, "too_close_to_tell": 1}, "mean_difference": 0.08, "mean_absolute_difference_as_percent_of_the_mean_size": 3.3, "mean_absolute_difference_in_changes_between_members_as_percent_of_their_mean_size": 8.7}}}, {"quantity": "the threshold at 0 K of dissociative ionisation, in eV", "methods_and_checks": ["A threshold is the least energy that an electron has to bring for the parts at rest, with no barrier or resonance calculated, and a negative one means that the step gives out energy. Single points in PySCF, in a triple-zeta basis with diffuse functions (quadruple zeta for CCSD(T)), on ωB97X-D3(BJ) structures, with a shared spin–orbit shift and, unless the value is vertical, zero-point energy. A member may never have been made. Each ion has the lowest form that any start reached. Other isomers weren't searched for, and may lie lower. The check that follows covers only the members that are marked as within it. On 16 measured thresholds of dissociative ionisation (of halomethanes, three hydrides and three carbonyls), ωB97M-V is off by a mean of 0.25 eV (2.1%), which passes the limit of 3% that was set beforehand, as do its trends."], "members": [{"member": "e⁻ + ZrF4(SMe2) → ZrF3(SMe2)⁺ + F + 2 e⁻ (X = F)", "ωB97M-V": 12.58, "PBE0-D3(BJ)": 12.37, "r²SCAN-D4": 12.52, "B2GP-PLYP-D3(BJ)": 12.54}, {"member": "e⁻ + ZrCl4(SMe2) → ZrCl3(SMe2)⁺ + Cl + 2 e⁻ (X = Cl)", "ωB97M-V": 10.87, "PBE0-D3(BJ)": 10.76, "r²SCAN-D4": 10.81, "B2GP-PLYP-D3(BJ)": 10.83}, {"member": "e⁻ + Zr(OMe)4(SMe2) → Zr(OMe)3(SMe2)⁺ + OCH3 + 2 e⁻ (X = OMe, methoxo)", "ωB97M-V": 9.15, "PBE0-D3(BJ)": 8.92, "r²SCAN-D4": 8.94, "B2GP-PLYP-D3(BJ)": 9.12}], "agreement": {"margin": 0.05, "all methods": {"on_each_member's_sign": {"agree": 3, "disagree": 0}, "on_each_pair's_order": {"agree": 3, "disagree": 0}}, "PBE0-D3(BJ) against ωB97M-V": {"on_each_member's_sign": {"agree": 3, "disagree": 0}, "on_each_pair's_order": {"agree": 3, "disagree": 0}, "mean_difference": -0.183, "mean_absolute_difference_as_percent_of_the_mean_size": 1.7, "mean_absolute_difference_in_changes_between_members_as_percent_of_their_mean_size": 3.5}, "r²SCAN-D4 against ωB97M-V": {"on_each_member's_sign": {"agree": 3, "disagree": 0}, "on_each_pair's_order": {"agree": 3, "disagree": 0}, "mean_difference": -0.11, "mean_absolute_difference_as_percent_of_the_mean_size": 1.0, "mean_absolute_difference_in_changes_between_members_as_percent_of_their_mean_size": 4.4}, "B2GP-PLYP-D3(BJ) against ωB97M-V": {"on_each_member's_sign": {"agree": 3, "disagree": 0}, "on_each_pair's_order": {"agree": 3, "disagree": 0}, "mean_difference": -0.0367, "mean_absolute_difference_as_percent_of_the_mean_size": 0.3, "mean_absolute_difference_in_changes_between_members_as_percent_of_their_mean_size": 0.3}}}, {"quantity": "the threshold at 0 K of dissociative attachment, with the electron on what remains, in eV", "methods_and_checks": ["A threshold is the least energy that an electron has to bring for the parts at rest, with no barrier or resonance calculated, and a negative one means that the step gives out energy. Single points in PySCF, in a triple-zeta basis with diffuse functions (quadruple zeta for CCSD(T)), on ωB97X-D3(BJ) structures, with a shared spin–orbit shift and, unless the value is vertical, zero-point energy. A member may never have been made. Each ion has the lowest form that any start reached. Other isomers weren't searched for, and may lie lower. Thresholds of attachment aren't checked against measurements."], "members": [{"member": "e⁻ + ZrF4(SMe2) → ZrF3(SMe2)⁻ (rearranged) + F (X = F)", "note": "ZrF3(SMe2)⁻ has 1 stretched or broken C–S bond (4.10 Å) and 1 new Zr–C contact at a bonding distance (2.26 Å). So this value isn't comparable with an intact ion's. That form came from a start with a ligand already split, which anions with most other ligands didn't have.", "ωB97M-V": 3.16, "PBE0-D3(BJ)": 3.15, "r²SCAN-D4": 3.19, "B2GP-PLYP-D3(BJ)": 3.12}, {"member": "e⁻ + ZrCl4(SMe2) → ZrCl3(SMe2)⁻ (rearranged) + Cl (X = Cl)", "note": "ZrCl3(SMe2)⁻ has 1 stretched or broken C–S bond (3.99 Å) and 1 new Zr–C contact at a bonding distance (2.23 Å). So this value isn't comparable with an intact ion's. That form came from a start with a ligand already split, which anions with most other ligands didn't have.", "ωB97M-V": 1.12, "PBE0-D3(BJ)": 1.23, "r²SCAN-D4": 1.18, "B2GP-PLYP-D3(BJ)": 1.14}, {"member": "e⁻ + Zr(OMe)4(SMe2) → Zr(OMe)3(SMe2)⁻ (rearranged) + OCH3 (X = OMe, methoxo)", "note": "Zr(OMe)3(SMe2)⁻ has 1 stretched or broken C–S bond (4.21 Å) and 1 new Zr–C contact at a bonding distance (2.29 Å). So this value isn't comparable with an intact ion's. That form came from a start with a ligand already split, which anions with most other ligands didn't have.", "ωB97M-V": 1.7, "PBE0-D3(BJ)": 1.66, "r²SCAN-D4": 1.52, "B2GP-PLYP-D3(BJ)": 1.8}], "agreement": {"margin": 0.05, "all methods": {"on_each_member's_sign": {"agree": 3, "disagree": 0}, "on_each_pair's_order": {"agree": 3, "disagree": 0}}, "PBE0-D3(BJ) against ωB97M-V": {"on_each_member's_sign": {"agree": 3, "disagree": 0}, "on_each_pair's_order": {"agree": 3, "disagree": 0}, "mean_difference": 0.02, "mean_absolute_difference_as_percent_of_the_mean_size": 2.7, "mean_absolute_difference_in_changes_between_members_as_percent_of_their_mean_size": 7.4}, "r²SCAN-D4 against ωB97M-V": {"on_each_member's_sign": {"agree": 3, "disagree": 0}, "on_each_pair's_order": {"agree": 3, "disagree": 0}, "mean_difference": -0.03, "mean_absolute_difference_as_percent_of_the_mean_size": 4.5, "mean_absolute_difference_in_changes_between_members_as_percent_of_their_mean_size": 11.8}, "B2GP-PLYP-D3(BJ) against ωB97M-V": {"on_each_member's_sign": {"agree": 3, "disagree": 0}, "on_each_pair's_order": {"agree": 3, "disagree": 0}, "mean_difference": 0.0267, "mean_absolute_difference_as_percent_of_the_mean_size": 2.7, "mean_absolute_difference_in_changes_between_members_as_percent_of_their_mean_size": 6.9}}}]}